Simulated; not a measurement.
{"formula": "CdGa4As4S", "space_group": "R3m", "property": "point defect", "of": {"defect": "F on S's site"}, "method": {"name": "r²SCAN supercell at one k-point, searched from several starting structures in PBEsol, corrected for its size, and set against HSE06's band edges", "program": "VASP 6.6.1, with our DFT code for the band edges and the permittivity, and pydefect 0.10.1 for the correction", "known_error": "Twenty donors' levels were 0.15 eV from measured ones on average, but the seven deeper than 0.1 eV were 0.4 off and the worst 1.4; formation energies were 0.5 eV off for Schottky and Frenkel pairs, nearly all in halides, and a like calculation of neutral oxygen vacancies was 0.8 eV off."}, "notes": ["Charges from +1 to −1 were calculated, in a supercell of 70 atoms whose images lie 10.6 Å apart. There, at one mean-value k-point, away from Γ, VASP relaxed nine defect structures with PBEsol, and then, with r²SCAN, the best at each charge that the defect held. A relaxation stops, often at its first step in the second functional, once it is predicted to gain under 4 meV more in the first or 8 meV in the second, and that gain is counted. One that runs out of steps may have up to 50 meV left. The size correction (after Kumagai and Oba) uses a static permittivity of 12.7 to 13.0 by axis.", "F₂ is taken as no richer than at 1000 K and 1 bar, and all else is at 0 K.", "Only the nearest neighbours are listed, so longer bonds may be left out."], "values": {"host_band_gap_eV": 1.24, "stable_charges": [1, -1], "transition_levels": [{"charges": "+1/-1", "above_valence_band_eV": 0.92, "below_conduction_band_eV": 0.32}], "formation_energy_with_fermi_level_at_valence_band_top_eV": {"+1": 0.24, "0": 1.27, "-1": 2.08}, "formation_energy_with_fermi_level_in_mid_gap_eV": 0.86, "growth_for_these_energies": {"favours_the_defect": "most", "chemical_potentials_from_elements_at_0_K_eV": {"F": -3.74, "S": -1.62}, "in_equilibrium_with": ["the phases into which the crystal would decompose, in its place", "elemental Cd", "solid GaAs from the Materials Project", "solid CdF₂ from the Materials Project"]}, "capture_of_a_carrier": {"charge_before": -1, "captures": "hole", "zero_phonon_line_eV": 0.81, "relaxation_energy_eV": 0.29, "mean_phonon_energy_meV": 20, "huang_rhys_factor": 14.7, "classical_barrier_to_nonradiative_capture_eV": 0.23, "emission_peak_if_radiative_eV": 0.52, "emission_width_at_300_K_eV": 0.3}}, "structure": {"cell": {"a": 4.02, "c": 49.762}, "sites": [["Cd", "3a", 0, 0, 0], ["Ga", "3a", 0, 0, 0.1997], ["Ga", "3a", 0, 0, 0.4016], ["Ga", "3a", 0, 0, 0.5984], ["Ga", "3a", 0, 0, 0.8006], ["As", "3a", 0, 0, 0.0521], ["As", "3a", 0, 0, 0.2492], ["As", "3a", 0, 0, 0.4512], ["As", "3a", 0, 0, 0.8502], ["S", "3a", 0, 0, 0.6447]], "relaxed_in": "r²SCAN", "starting_structure": "a calculated one from the Materials Project"}, "ground_state": {"method": "r²SCAN", "program": "our DFT code", "energy_above_hull_meV_per_atom": 7, "magnetic_order": "none"}, "notes_on_the_results": {"notes": ["Aligned by the mean electrostatic potential, HSE06's valence-band top lies 0.17 eV below r²SCAN's, and its conduction-band bottom 0.22 eV above r²SCAN's, whose gap is 0.85 eV with the supercell's settings. Unless it is said below, a deep level stays put while those edges move, so its depth changes by that edge's shift.", "The level (+1/−1) takes more than one electron at once (negative U), and there the charge 0 lies 0.11 eV higher.", "At a charge of +1, it has 1 Ga at 1.96 Å and 1 Cd at 2.75 Å, where S had 1 Ga at 2.30 Å and 3 Cd at 2.56 Å (of which 2 Cd are now 2.77 Å away), and lies 0.3 Å off the site. At a charge of −1, it has 1 Ga at 1.87 Å and 3 Cd at 2.57 to 2.62 Å, where S had 1 Ga at 2.30 Å and 3 Cd at 2.56 Å, and lies 0.8 Å off the site.", "These energies put the crystal 7 meV per atom above its competing phases of other formulas, which is within the functional's error, so it is taken as level with them, which narrows the chemical potentials' range or fixes them.", "At a charge of −1 the defect can capture a hole from the valence-band top, which frees 0.81 eV. The atoms then move, by 5.6 amu^½ Å in mass-weighted distance, and give 0.29 eV to phonons, so the emission peaks at 0.52 eV. By the forces that set off that motion, the phonons' mean energy is 20 meV, and so the Huang–Rhys factor is 15. That makes the band 0.18 eV wide at half its height in the cold, and 0.30 eV at 300 K. The two states' parabolas cross 0.23 eV up, which is the classical barrier to capture without light. Any error in HSE06's gap passes into these energies. This capture is at the level (0/−1), 0.81 eV above the valence-band top and 0.43 eV below the conduction-band bottom. That isn't among the levels above, since the state at a charge of 0 misses being stable by 0.11 eV where it comes nearest. In that state, with one unpaired electron and 60% of the atoms' spin on three Cd, three As and one F, it has 1 Ga at 1.94 Å and 3 Cd at 2.57 Å, where S had 1 Ga at 2.30 Å and 3 Cd at 2.56 Å, and lies 0.5 Å off the site. Stiff modes rule the phonons' mean energy, so the Huang–Rhys factor is a lower bound. In our tests in GaN, this method's emission peaks were 0.15 to 0.9 eV too low.", "The remaining notes are on the crystal's structure and ground state.", "At its size, the gap in r²SCAN is typically 20 to 40% too narrow, by our tests, and can be under half the real one."]}, "run_times": {"this_property": ["Our DFT code, r²SCAN single point (10 atoms, 49 k-points): 11 s on 4 vCPUs (AMD EPYC).", "Our DFT code, HSE06 single point (10 atoms, 100 k-points): 47 min on 16 vCPUs (AMD EPYC).", "Our DFT code, r²SCAN single point with band energies (10 atoms, 100 k-points, bands at 4 k-points): 13 s on 4 vCPUs (AMD EPYC).", "Our DFT code, r²SCAN DFPT Γ-point phonons, permittivity and Born charges with their ground state (10 atoms, 121 k-points, 484-point k-mesh for the density and further k-points of its own for the field's response): 3.7 min on 16 vCPUs (AMD EPYC).", "pydefect, finite-size charge corrections, 9 runs: 2 to 3 s each on 4 vCPUs, summing to 20 s.", "Its runs, timed or not, include those on the perfect crystal, and any on an element, but not those behind its hull of competing phases."]}}